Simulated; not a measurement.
{"formula": "Mn2TiTe4", "space_group": "C2/m", "property": "magnetic moments under pressure", "method": {"name": "r²SCAN, from cells of slightly less and more volume with the shape and atoms relaxed, at 0 K", "program": "dft", "known_error": "In our tests of r²SCAN on three strongly magnetic metals, the net moment's fall with pressure was within 12% of the measured one in two of them, but three times too small in YFe₂, and in 29 crystals whose d ln m/d ln V was 1 or more, another meta-GGA found no magnetic order in half, and typically differed by a factor of two in the rest."}, "notes": ["The values leave out spin–orbit coupling.", "The remaining notes are on the crystal's structure and ground state.", "r²SCAN can give a metal moments that are too large, or that the real one lacks, and can choose the wrong order."], "structure": {"cell": {"a": 14.407, "b": 4.012, "c": 7.149, "beta": 118.03}, "sites": [["Mn", "4i", 0.2626, 0, 0.2896], ["Ti", "2a", 0, 0, 0], ["Te", "4i", 0.1123, 0, 0.4414], ["Te", "4i", 0.3671, 0, 0.0268]], "relaxed_in": "r²SCAN", "starting_structure": "a calculated one from the Alexandria database"}, "values": {"log_moment_slope_with_log_volume": 0.21, "hydrostatic_bulk_modulus_GPa": 49.7}, "ground_state": {"method": "r²SCAN", "program": "dft", "energy_above_hull_meV_per_atom": 68, "magnetic_order": "ferromagnetic"}, "notes_on_the_results": {"notes": ["With 2% less and more volume (steps of 0.02 in ln V), and the shape and atoms relaxed, in the same magnetic order, the pressure changes by +1.03 and −0.96 GPa, which is a bulk modulus of 49.7 GPa. Each 1% of volume changes a by 0.34%, b by 0.33% and c by 0.35%, and the angles too.", "The integral of the spin density's size, which is 1.53 μB per atom, changes by −0.46% when squeezed and by +0.40% when stretched, so d ln m/d ln V is 0.21. The net moment changes by −0.011 and +0.001 μB per formula unit."]}, "run_times": {"this_property": ["r²SCAN relaxation in a fixed cell, 9 runs (7 atoms, 480 k-points, spin-polarised): from 28 s (2 steps) to 48 s (5 steps) on 16 vCPUs (AMD EPYC), summing to 5.5 min."]}}